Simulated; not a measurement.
{"film": "amorphous Ga–Zn oxide (Ga:Zn = 5:1)", "defect": "one H in an oxygen vacancy", "method": "Plane-wave PAW DFT in VASP 6.6.1, with the potentials In_d, Ga_d_GW, Zn, O and H, at 450 eV, in a periodic amorphous cell of about 72 metal atoms, made self-consistent at the one k-point (¼, ¼, ¼). Each run begins with a rough one in PBEsol, which in a charged cell gives a BRMIX warning, as it starts from neutral atoms. Every run is a single point at a structure that r²SCAN relaxed in our DFT code, in a cell that a learned potential had quenched. A defect's structure is a minimum from a search about one site. It needn't be the lowest there, nor its charge the stable one. The cell has one defect for about 100 O, and a uniform background cancels any charge. Its O are matched to the perfect film's by the least movement, which also names any vacant site, and a distance from the defect is from the nearest of that site and its H. r²SCAN and LAK are meta-GGAs, and HSE06 is a screened hybrid. A shift is a core electron's binding energy, as XPS sees it, less its element's mean in the perfect cell. An initial-state shift has no hole, and is that of the depth of r²SCAN's 1s level, for the metals too. A shift with the hole comes from the cost in total energy of taking an electron from one atom's O 1s, In 3d, Ga 2p or Zn 2p shell and out of the cell, while the valence electrons relax, without spin, and the atoms and the other core electrons are held. That cost less the 1s level's depth is set against its mean over eight O, or two atoms of that metal, drawn at random from the perfect cell, and the difference is added to the initial-state shift. A defect's cell is aligned with the perfect one on the levels of the half of the atoms that lie furthest from the defect. The atoms described are any hydroxyl's O, the nearest metal to any H on metal and, where electrons are trapped, the nearby metal or pair of metals whose spheres gain most s electrons in r²SCAN. Beside an H, those must also match the metals that hold the electrons in our DFT code. If that leaves no O or no metal, the most changed one is added, which is that within 4 Å whose 1s level the defect moves most, up or down. In, Ga and Zn count as bonded to O within 2.65, 2.35 and 2.5 Å, and to H within 2.45, 2.2 and 2.25, and H to O within 1.3.", "film's_making": "The film is modelled by 8 cubic, periodic and stoichiometric cells of 174 atoms, with no surface and no hydrogen of their own. A learned potential cooled each from a melt, at 10 K/ps from 1,900 to 700 K, at no pressure. r²SCAN relaxed the cells to zero pressure, though a cube keeps a shear stress of about 1 GPa, and aged them: it put a vacancy (neutral, and +2) or a proton at each O, or a hydride beside each metal atom, relaxed, undid that and relaxed again, and kept any form that was over 0.04 eV lower with no O–O or metal–metal bond. A wider search can still find lower ones. A sputtered or ALD film isn't made so, and its structure may differ.", "known_errors": "An initial-state shift can have the wrong sign beside a defect: in our first 450 or so defects, r²SCAN's hole added 0.4 to 1.0 eV at a hydroxyl, and took 0.3 to 1.0 eV from a metal with trapped electrons, 0.2 ± 0.1 from a hydride's metal and 0.1 ± 0.2 from an O beside a vacancy. Beside a charged defect that was alone, with no free carriers, the shifts would be roughly 0.2 eV higher for each positive charge and lower for each negative one, which can be 100% of them, and that isn't added. The few drawn atoms leave the zero of the shifts with a hole unsure by about 0.04 eV, or 8% of a shift of 0.5 eV. In five defects' cells, a cutoff of 600 eV or four k-points moved r²SCAN's shifts by at most 0.01 eV, or 2% of their mean size. Between gases, such shifts were within about 5% of those of PySCF with all electrons, though each metal had only two or three gases. No larger cell was tried, and no second code has repeated a film.", "lab_check": "Against hydroxyls' measured O 1s shifts in eight crystalline hydroxides and oxyhydroxides, r²SCAN's were 14% (0.16 eV) off on average, mostly too small, which passes our bar of 25%. LAK's and HSE06's were 12% off. In amorphous InGaZnO₄, ZnGa₂O₄ and ZnAl₂O₄, seven separations of O 1s from a metal's line, less the same in that metal's own oxide, were 92% (0.23 eV) off in r²SCAN, which misses that bar, though the sources themselves scatter by 0.1 to 0.3 eV. The shifts of metal–metal bonds in GaSe and InSe had the right sign and were 33% too small, but are too few for a test. No shift at a vacancy or a hydride was checked.", "series": "XPS shifts: single H atoms in oxygen vacancies in amorphous Ga–Zn oxide (Ga:Zn = 5:1)", "cell": {"name": "cell 8, site 161", "atoms_with_no_defect": "Ga60 Zn12 O102", "side_Å": 12.8, "film's_density_g/cm³": 5.2}, "charge": "+1", "hydrogen_is": "H on metal", "metals_about_the_vacant_site_in_the_perfect_film": "Ga2Zn", "atoms_within_4_Å_of_the_defect_or_described_below,_by_their_numbers_in_this_cell,_xyz_in_Å": "the vacant site: -0.38 0.01 -0.23; H 173: 0.00 0.00 0.00; Ga 38: 0.94 -1.42 0.04; Ga 3: 0.51 1.39 0.92; Zn 71: -2.73 -0.54 -1.30; O 137: 0.11 0.66 2.57; O 99: -0.68 2.64 0.29; O 127: 0.63 -2.18 -1.59; O 151: 2.62 -0.87 0.27; O 165: 2.12 1.80 0.20; O 92: 0.48 -2.32 1.51; O 108: -2.14 -2.22 -0.63; Ga 12: -0.45 -1.19 2.58; O 152: -1.79 0.26 -2.94; O 129: -2.13 -1.41 1.96; Ga 13: -0.20 1.14 -3.32; O 100: 1.36 0.20 -3.09; Ga 54: 3.37 0.62 -0.65; Ga 32: -0.96 -3.16 -1.66; O 171: -0.14 2.91 -2.62; Ga 2: 0.11 3.75 -1.02; Ga 45: 2.02 -1.73 -2.79; O 148: -4.11 0.68 -1.01", "atoms": [{"line": "O 1s of atom 108", "is": "the most changed O within 4 Å", "neighbours_(and_how_many_O_each_metal_has)": "Ga at 1.83 Å (4 O), Zn at 1.91 Å (3 O), Ga at 1.99 Å (5 O)", "from_the_defect_Å": 2.87, "in_the_perfect_film": "Ga at 1.82 Å (4 O), Ga at 1.96 Å (5 O), Zn at 2.00 Å (4 O)", "moved_from_there_Å": 0.1, "initial-state_shift_in_r²SCAN_eV": 0.31, "of_which_the_change_from_the_perfect_film_eV": 0.45, "shift_with_the_hole_eV": {"r²SCAN": 0.23, "LAK": 0.22, "HSE06": 0.22}}, {"line": "Ga 2p of atom 38", "is": "the nearest metal to an H on metal", "neighbours": "O at 1.78, 1.79 and 1.83 Å; H at 1.70 Å; nearest metal Ga at 2.90 Å", "from_the_defect_Å": 1.7, "in_the_perfect_film": "O at 1.81, 1.81, 1.83 and 1.86 Å; nearest metal Ga at 2.89 Å", "moved_from_there_Å": 0.23, "initial-state_shift_in_r²SCAN_eV": 0.36, "of_which_the_change_from_the_perfect_film_eV": 0.7, "shift_with_the_hole_eV": {"r²SCAN": 0.2, "LAK": 0.22, "HSE06": 0.24}}], "other_atoms_within_4_Å": {"columns": "the atom (and its neighbours), its distance from the defect in Å, its initial-state shift in r²SCAN, and the change in that from the perfect film, in eV", "rows": ["Ga 3 (3 O and 1 H, was 4 O) 1.74 0.86 0.72", "Zn 71 (3 O, was 4 O) 2.64 0.93 0.66", "O 137 (Ga3) 2.65 1.13 0.24", "O 99 (Ga3) 2.70 0.60 0.16", "O 127 (Ga3) 2.77 0.79 0.39", "O 151 (Ga3) 2.77 -0.43 0.20", "O 165 (Ga3) 2.78 0.03 0.13", "O 92 (Ga2Zn) 2.82 -0.01 0.26", "Ga 12 (4 O) 2.88 0.17 0.10", "O 152 (Ga2Zn) 3.06 0.46 0.36", "O 129 (Ga3) 3.15 -0.22 0.10", "Ga 13 (4 O) 3.29 0.43 0.19", "O 100 (Ga3) 3.35 0.28 0.07", "Ga 54 (5 O) 3.48 0.15 -0.02", "Ga 32 (4 O) 3.52 0.13 0.26", "O 171 (Ga3) 3.77 0.60 0.01", "Ga 2 (4 O) 3.85 0.16 -0.01", "Ga 45 (5 O) 3.85 0.25 0.10", "O 148 (GaZn2, was Ga2Zn) 3.86 -0.26 -0.31"]}, "initial-state_shifts_in_r²SCAN_of_the_cell's_101_O": {"mean_change_from_the_perfect_film_of_the_12_within_4_Å_eV": 0.17, "greatest_eV": {"here": 1.13, "at_the_same_sites_in_the_perfect_film": 0.89}, "number_over_+0.8_eV": {"here": 3, "at_the_same_sites_in_the_perfect_film": 2}}, "rough_addition_to_the_shifts_beside_the_defect_if_it_were_alone,_with_no_background_or_free_carriers,_as_a_point_charge_in_the_film's_calculated_static_permittivity_eV": 0.24, "mean_seconds_for_one_hole_on_16_vCPUs,_with_the_last_two_starting_from_r²SCAN's_orbitals": {"the start in PBEsol": 226, "r²SCAN": 266, "LAK": 234, "HSE06": 2218}, "run_times": ["r²SCAN ground state, with core levels and field gradients, in VASP, 2 runs (174 atoms): 632 to 838 s each on 16 vCPUs (AMD EPYC, Intel Xeon).", "single points with a core hole in r²SCAN, then LAK, then HSE06, in VASP, 2 runs (174 atoms): 2,808 to 3,087 s each on 16 vCPUs (Intel Xeon).", "LAK ground state, with core levels and field gradients, in VASP (174 atoms): 690 s on 16 vCPUs (Intel Xeon).", "HSE06 ground state, with core levels and field gradients, in VASP (174 atoms): 3,414 s on 16 vCPUs (AMD EPYC)."]}